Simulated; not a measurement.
{"property": "hyperfine couplings of a paramagnetic defect, as ESR and ENDOR would see them", "host": "Hf₀.₅Zr₀.₅O₂ in hafnia's polar orthorhombic form, with Hf and Zr in alternate (001) planes", "formula": "HfZrO4", "defect": "Sc on a site of Hf next to Y on a site of Hf", "symbol": "Sc_Hf–Y_Hf", "charge": -1, "spin_S": "1/2", "method": "Every coupling is calculated by DFT, and not measured, in the plane-wave PAW program VASP 6.6.1 (a patched build), with the tensors as in Szász, Hornos, Marsman and Gali (Phys. Rev. B 88, 075202). Each is under its method's name: the screened hybrid HSE06; DD-PBE0, an unscreened hybrid with a share of 1/ε∞ = 0.205 of exact exchange (with ε∞ from r²SCAN in our DFT code); the meta-GGA r²SCAN; or the GGA PBEsol. With less exact exchange a trapped carrier tends to spread further. The cell has 144 sites, on r²SCAN's lattice from our DFT code, with the Γ point alone, a cutoff of 400 eV and the PAW files Hf_sv, O, Sc_sv, Y_sv and Zr_sv_GW. The starting structure and the spin came from an earlier search over sites, shapes and spins, in r²SCAN and HSE06 in our DFT code. That state was first relaxed more tightly in HSE06 in that program. HSE06 relaxed it at that spin, aiming at forces under 0.05 eV/Å. Each method was then made self-consistent at that one structure and spin, from HSE06's orbitals. The contact term includes VASP's perturbative term for the core's polarisation at O and Sc, which VASP finds with a GGA's potential in every method. It leaves out the frozen core's polarisation at Hf, Y and Zr. No quadrupole coupling is given for Hf, as the field gradient there depends too much on the PAW file or on spin–orbit coupling. The calculation is scalar-relativistic, with no spin–orbit coupling, and so has no g shift and no orbital term. It has no vibrations either. Nuclear spins, moments and abundances are from EasySpin's table, after Stone (IAEA INDC(NDS)-0658 and 0650).", "lab_check": "For nuclei other than transition-metal guests' own, the method passed its check against 73 measured couplings of 45 centres: HSE06's median error in a coupling's size was 7%, with 65 within 30%. DD-PBE0's was 7%, r²SCAN's 10% and PBEsol's 19%. HSE06's median error in 16 measured quadrupole couplings' sizes was 8%, and 58 of 71 centres had the point group of their source's model. Signs weren't checked, and many of the measured values were read from abstracts or from others' tables. Another 8 measured centres have no finished calculation.", "known_error": "In tests in HSE06 on a few centres, the largest coupling of the atom with the most spin changed by up to 7% in a cell twice as large (5 centres, in SiC, AlN, Si₃N₄ and HfO₂), by up to 3% with a higher cutoff and finer grids (9 centres), and by under 1% when relaxed further (10). In the first two of those tests, weaker couplings changed by up to 11% and 6%. All of those were at the Γ point. For five more centres in smaller cells of InGaZnO₄, In₂O₃ and ZnO, three of them at a mean-value point, the higher cutoff and finer grids changed none by over 4%. In narrower gaps the spin reaches further, and the errors are larger: for Se⁺ in Si, in PBEsol, 512 sites on a mesh changed the nearest Si's coupling by about 20%, and a weaker one by over a factor of two. Each PAW file was tested on a few small radicals or free ions, against all-electron X2C in PySCF in the same functional, with the coupling's operator by our own code. Each isotope below has VASP's error in a for the worst test with s-like spin, and for the worst with pure p or d spin, whose a comes from polarisation alone, where there was such a test. Those errors are percentages of the all-electron HSE06 value, and a positive one lies on the side away from zero. With p or d spin, much of r²SCAN's and PBEsol's difference from HSE06 in a is this error in the core's treatment, so b and the atoms' spins compare the functionals more fairly. The field gradients weren't tested in that way. Quadrupole couplings of B, Zn, Ga, Ge and In may be somewhat off. Searching 61 defects again, with three times the random moves, found a lower state at 7 of their 183 stable charges (4%).", "definitions": "Couplings are for H = S·A·I, with the state's whole spin S, and include the sign of the isotope's magnetic moment. The isotropic part a is the contact term. The axial part b is half of the dipolar principal value of largest size, so an axial tensor has a + 2b along its axis and a − b across it. At g = 2, 28.0 MHz splits a line by 1 mT. Vzz is the electric field gradient's principal value of largest size, and η is |Vxx − Vyy|/|Vzz|. In the methods other than HSE06, b and Vzz are from the principal values whose axes lie nearest to HSE06's. An atom's spin is the net spin, in electrons, of all the space that is nearer to it than to any other atom, so a vacancy's is shared among its neighbours. The parts by angular momentum are those within its PAW sphere, which misses much of a diffuse orbital and can take in some of a neighbour's. Places are in Å from the defect's middle. They and the axes are in the Cartesian frame of the primitive cell below. A small v is a vacancy.", "notes": ["In the search this charge was never the lowest, at any Fermi level in the gap, so it would be seen only out of equilibrium, as after light or irradiation.", "A small a of Zr is rough, and wasn't used in finding the point group. The couplings were calculated with VASP's fine grid doubled. ", "The energy changes little in HSE06 as the spin is shared otherwise among its atoms, so a real centre may share it otherwise, or show an average."], "structure_in_HSE06": {"in_words": "One Y lies on a 7-fold site of Hf, with 7 O at 2.15 to 2.37 Å. One Sc lies on a 7-fold site of Hf, with 7 O at 2.11 to 2.32 Å. Those two atoms are 3.98 Å apart.", "atoms_as_element_x_y_z_spin": ["Y -1.39 1.42 -0.01 0.00", "Sc 1.39 -1.42 0.01 -0.01", "O -0.08 -2.32 1.22 0.00", "O 0.51 0.29 -0.87 0.84", "O 2.42 -2.71 -1.33 0.00", "O 2.59 -2.69 1.24 0.00", "O -2.20 -0.39 -0.84 0.03", "O 1.86 -0.28 1.78 0.01", "O 3.04 -0.26 -0.79 0.06", "O -2.78 2.50 1.28 0.00", "O -0.75 0.39 1.91 0.00", "O -0.19 2.82 -1.37 0.00", "O -0.03 2.81 1.25 0.00", "O -0.27 -2.31 -1.35 0.02", "O -2.98 2.49 -1.34 0.00"]}, "spin_on_all_atoms_by_element": {"HSE06": {"Hf": 0.0, "O": 1.03, "Sc": -0.01, "Y": 0.0, "Zr": -0.02}, "DD-PBE0": {"Hf": 0.0, "O": 1.03, "Sc": -0.01, "Y": 0.0, "Zr": -0.02}, "r²SCAN": {"Hf": 0.0, "O": 1.04, "Sc": -0.01, "Y": -0.01, "Zr": -0.02}, "PBEsol": {"Hf": 0.0, "O": 1.04, "Sc": -0.01, "Y": 0.0, "Zr": -0.02}}, "isotopes": {"⁴⁵Sc": {"I": "7/2", "γ/2π_MHz/T": 10.359, "Q_barn": -0.22, "natural_abundance_percent": 100.0, "tests_on_radicals": {"with pure d spin": {"all_electron_a_in_HSE06_MHz": -230, "VASP's_error_percent": {"HSE06": 3, "r²SCAN": -24, "PBEsol": 4}}, "with s-like spin": {"all_electron_a_in_HSE06_MHz": 1569, "VASP's_error_percent": {"HSE06": -4, "r²SCAN": 1, "PBEsol": -4}}, "VASP's_error_in_b_in_HSE06_percent": 13}}, "⁸⁹Y": {"I": "1/2", "γ/2π_MHz/T": -2.095, "natural_abundance_percent": 100.0, "tests_on_radicals": {"with pure d spin": "none", "with s-like spin": {"all_electron_a_in_HSE06_MHz": -782, "VASP's_error_percent": {"HSE06": 3, "r²SCAN": 4, "PBEsol": 3}}, "VASP's_error_in_b_in_HSE06_percent": 8}}, "¹⁷O": {"I": "5/2", "γ/2π_MHz/T": -5.774, "Q_barn": -0.0256, "natural_abundance_percent": 0.038, "tests_on_radicals": {"with s-like spin": {"all_electron_a_in_HSE06_MHz": -275, "VASP's_error_percent": {"HSE06": 3, "r²SCAN": 15, "PBEsol": 6}}, "with pure p spin": {"all_electron_a_in_HSE06_MHz": -58.8, "VASP's_error_percent": {"HSE06": 5, "r²SCAN": 69, "PBEsol": 19}}, "VASP's_error_in_b_in_HSE06_percent": 2}}, "⁹¹Zr": {"I": "5/2", "γ/2π_MHz/T": -3.975, "Q_barn": -0.176, "natural_abundance_percent": 11.22, "tests_on_radicals": {"with pure d spin": {"all_electron_a_in_HSE06_MHz": 241, "VASP's_error_percent": {"HSE06": 16, "r²SCAN": 58}}, "with s-like spin": {"all_electron_a_in_HSE06_MHz": -255, "VASP's_error_percent": {"HSE06": -12, "r²SCAN": -9, "PBEsol": -10}}, "VASP's_error_in_b_in_HSE06_percent": 0}}, "¹⁷⁷Hf": {"I": "7/2", "γ/2π_MHz/T": 1.728, "Q_barn": 3.37, "natural_abundance_percent": 18.6, "tests_on_radicals": {"with pure d spin": "none", "with s-like spin": {"all_electron_a_in_HSE06_MHz": 511, "VASP's_error_percent": {"HSE06": 10, "r²SCAN": 10, "PBEsol": 12}}, "VASP's_error_in_b_in_HSE06_percent": -7}}}, "about_the_shells": "No symmetry was imposed on the runs. The approximate point group has those of the crystal's operations that keep the nearby atoms within 0.07 Å (0.2 Å in a flexible network, if its bonds match), and the main spins and their couplings within 15%, in HSE06 or on a mesh if one was run. Spins and tensors are averaged over it, since the supercell and its k-point often have less symmetry than the defect. Where they split like nuclei by more than that, the group found is too low. A shell is the nuclei of one element that lie about as far from the defect's middle and whose principal values match within about 5% of the largest, by symmetry or by chance. Its values are their mean, and its place, neighbours and axis are those of one of them. Only the defect's own atoms, those with the most spin and the most strongly coupled are given, and none that lies nearly as close to the defect's image in the next cell. The values are for one frozen structure, whose spin can be gathered on fewer atoms than ESR finds. A real centre that hops or tunnels between like distortions shows their average, and one on another of the host's sites may differ.", "approximate_point_group": "C1", "shells": [{"nucleus": "⁴⁵Sc", "count": 1, "role": "the defect's own", "place_Å": "1.39 -1.42 0.01", "from_the_nearest_atom_with_the_most_spin_Å": 2.12, "neighbours": "7 O at 2.11 to 2.32 Å", "spin_on_each_atom": {"HSE06": -0.012, "DD-PBE0": -0.012, "r²SCAN": -0.014, "PBEsol": -0.012}, "spin_in_its_sphere_in_HSE06": {"s": -0.002, "p": -0.003, "d": -0.012}, "isotropic_a_MHz": {"HSE06": -16.9, "DD-PBE0": -16.2, "r²SCAN": -19.2, "PBEsol": -12.3}, "core's_part_of_a_in_HSE06_MHz": 1.74, "axial_b_MHz": {"HSE06": -0.43, "DD-PBE0": -0.43, "r²SCAN": -0.36, "PBEsol": -0.35}, "principal_values_in_HSE06_MHz": [-17.8, -16.6, -16.3], "axis_of_b_in_HSE06": "0.89 0.28 0.36", "quadrupole_coupling_eQVzz/h_MHz": {"HSE06": -10.4, "DD-PBE0": -10.6, "r²SCAN": -11.2, "PBEsol": -11.7}, "η_in_HSE06": 0.83}, {"nucleus": "⁸⁹Y", "count": 1, "role": "the defect's own", "place_Å": "-1.39 1.42 -0.01", "from_the_nearest_atom_with_the_most_spin_Å": 2.37, "neighbours": "7 O at 2.15 to 2.37 Å", "spin_on_each_atom": {"HSE06": -0.004, "DD-PBE0": -0.004, "r²SCAN": -0.005, "PBEsol": -0.004}, "spin_in_its_sphere_in_HSE06": {"s": -0.001, "p": -0.003, "d": -0.006, "f": 0.001}, "isotropic_a_MHz": {"HSE06": 3.68, "DD-PBE0": 3.52, "r²SCAN": 3.59, "PBEsol": 2.9}, "axial_b_MHz": {"HSE06": -0.26, "DD-PBE0": -0.3, "r²SCAN": -0.37, "PBEsol": -0.5}, "principal_values_in_HSE06_MHz": [3.99, 3.9, 3.15], "axis_of_b_in_HSE06": "-0.58 0.19 0.79"}, {"nucleus": "¹⁷O", "count": 1, "role": "the one with the most spin in HSE06", "place_Å": "0.51 0.29 -0.87", "neighbours": "1 Sc at 2.12 Å, 1 Zr at 2.22 Å and 1 Y at 2.37 Å", "spin_on_each_atom": {"HSE06": 0.836, "DD-PBE0": 0.81, "r²SCAN": 0.738, "PBEsol": 0.572}, "spin_in_its_sphere_in_HSE06": {"s": 0.012, "p": 0.669}, "isotropic_a_MHz": {"HSE06": -43.9, "DD-PBE0": -40.2, "r²SCAN": -86.5, "PBEsol": -21.1}, "core's_part_of_a_in_HSE06_MHz": 105, "axial_b_MHz": {"HSE06": -124, "DD-PBE0": -121, "r²SCAN": -111, "PBEsol": -83.8}, "principal_values_in_HSE06_MHz": [-291, 80.4, 79.3], "axis_of_b_in_HSE06": "0.78 0.49 0.39", "quadrupole_coupling_eQVzz/h_MHz": {"HSE06": -14.7, "DD-PBE0": -14.2, "r²SCAN": -12.7, "PBEsol": -9.11}, "η_in_HSE06": 0.17}, {"nucleus": "¹⁷O", "count": 1, "place_Å": "3.04 -0.26 -0.79", "from_the_nearest_atom_with_the_most_spin_Å": 2.6, "neighbours": "1 Hf at 2.02 Å, 1 Zr at 2.13 Å and 1 Sc at 2.17 Å", "spin_on_each_atom": {"HSE06": 0.062, "DD-PBE0": 0.073, "r²SCAN": 0.099, "PBEsol": 0.132}, "spin_in_its_sphere_in_HSE06": {"s": 0.002, "p": 0.056}, "isotropic_a_MHz": {"HSE06": -9.93, "DD-PBE0": -9.82, "r²SCAN": -15.7, "PBEsol": -8.08}, "core's_part_of_a_in_HSE06_MHz": 9.12, "axial_b_MHz": {"HSE06": -10.9, "DD-PBE0": -12.6, "r²SCAN": -16.5, "PBEsol": -20.4}, "principal_values_in_HSE06_MHz": [-31.8, 1.15, 0.82], "axis_of_b_in_HSE06": "0.91 -0.40 0.07", "quadrupole_coupling_eQVzz/h_MHz": {"HSE06": -0.81, "DD-PBE0": -0.74, "r²SCAN": -0.77, "PBEsol": 0.09}, "η_in_HSE06": 0.99}, {"nucleus": "¹⁷O", "count": 1, "place_Å": "-0.77 0.42 -3.29", "from_the_nearest_atom_with_the_most_spin_Å": 2.74, "neighbours": "2 Zr at 2.06 to 2.15 Å and 1 Hf at 2.17 Å", "spin_on_each_atom": {"HSE06": 0.032, "DD-PBE0": 0.034, "r²SCAN": 0.037, "PBEsol": 0.038}, "spin_in_its_sphere_in_HSE06": {"s": 0.001, "p": 0.03}, "isotropic_a_MHz": {"HSE06": -7.7, "DD-PBE0": -7.28, "r²SCAN": -8.66, "PBEsol": -5.04}, "core's_part_of_a_in_HSE06_MHz": 4.77, "axial_b_MHz": {"HSE06": -5.91, "DD-PBE0": -6.18, "r²SCAN": -6.54, "PBEsol": -6.24}, "principal_values_in_HSE06_MHz": [-19.5, -1.87, -1.7], "axis_of_b_in_HSE06": "0.38 0.01 0.92", "quadrupole_coupling_eQVzz/h_MHz": {"HSE06": 2.24, "DD-PBE0": 2.2, "r²SCAN": 2.09, "PBEsol": 1.92}, "η_in_HSE06": 0.84}, {"nucleus": "¹⁷O", "count": 1, "place_Å": "-2.20 -0.39 -0.84", "from_the_nearest_atom_with_the_most_spin_Å": 2.79, "neighbours": "1 Zr at 2.06 Å, 1 Hf at 2.10 Å and 1 Y at 2.15 Å", "spin_on_each_atom": {"HSE06": 0.032, "DD-PBE0": 0.035, "r²SCAN": 0.045, "PBEsol": 0.058}, "spin_in_its_sphere_in_HSE06": {"s": 0.001, "p": 0.029}, "isotropic_a_MHz": {"HSE06": -6.02, "DD-PBE0": -5.73, "r²SCAN": -8.18, "PBEsol": -4.29}, "core's_part_of_a_in_HSE06_MHz": 4.77, "axial_b_MHz": {"HSE06": -5.89, "DD-PBE0": -6.42, "r²SCAN": -7.8, "PBEsol": -9.25}, "principal_values_in_HSE06_MHz": [-17.8, -0.2, -0.06], "axis_of_b_in_HSE06": "1.00 0.03 0.03", "quadrupole_coupling_eQVzz/h_MHz": {"HSE06": 1.52, "DD-PBE0": 1.54, "r²SCAN": 1.62, "PBEsol": 1.6}, "η_in_HSE06": 0.77}, {"nucleus": "⁹¹Zr", "count": 1, "place_Å": "1.02 1.46 -2.69", "from_the_nearest_atom_with_the_most_spin_Å": 2.22, "neighbours": "7 O at 2.04 to 2.24 Å", "spin_on_each_atom": {"HSE06": -0.011, "DD-PBE0": -0.011, "r²SCAN": -0.012, "PBEsol": -0.009}, "spin_in_its_sphere_in_HSE06": {"s": -0.002, "p": -0.001, "d": -0.009}, "isotropic_a_MHz": {"HSE06": 10.0, "DD-PBE0": 9.79, "r²SCAN": 8.46, "PBEsol": 6.8}, "axial_b_MHz": {"HSE06": -0.25, "DD-PBE0": -0.22, "r²SCAN": -0.21, "PBEsol": 0.04}, "principal_values_in_HSE06_MHz": [10.5, 10.1, 9.54], "quadrupole_coupling_eQVzz/h_MHz": {"HSE06": -27.1, "DD-PBE0": -26.6, "r²SCAN": -24.7, "PBEsol": -22.3}, "η_in_HSE06": 0.39}, {"nucleus": "¹⁷⁷Hf", "count": 1, "place_Å": "-3.93 -1.31 -0.07", "from_the_nearest_atom_with_the_most_spin_Å": 4.78, "neighbours": "7 O at 2.05 to 2.25 Å", "spin_on_each_atom": {"HSE06": 0.001, "DD-PBE0": 0.001, "r²SCAN": 0.001, "PBEsol": 0.001}, "isotropic_a_MHz": {"HSE06": 2.71, "DD-PBE0": 2.84, "r²SCAN": 2.95, "PBEsol": 2.0}, "axial_b_MHz": {"HSE06": 0.62, "DD-PBE0": 0.69, "r²SCAN": 0.82, "PBEsol": 1.02}, "principal_values_in_HSE06_MHz": [3.96, 2.11, 2.07], "axis_of_b_in_HSE06": "0.78 0.39 -0.49"}], "agreement_between_methods": {"about": "Each is against HSE06. The overlap is 1 − Σ|s − s′|/Σ(|s| + |s′|) over all atoms, and is 1 where their spins are the same. The counts and the mean are over the shells above that have a principal value of 5 MHz or more in HSE06, and the mean is of the changes' sizes, in the principal value whose axis lies nearest to that of HSE06's largest. DD-PBE0 has nearly HSE06's share of exact exchange in this host, so their agreement is little test.", "DD-PBE0": {"overlap_of_the_atoms'_spins": 0.98, "shells_with_the_same_sign_of_a": "6 of 6", "same_strongest_shell": true, "mean_change_in_the_largest_principal_value_percent": 4}, "r²SCAN": {"overlap_of_the_atoms'_spins": 0.9, "shells_with_the_same_sign_of_a": "6 of 6", "same_strongest_shell": true, "mean_change_in_the_largest_principal_value_percent": 22}, "PBEsol": {"overlap_of_the_atoms'_spins": 0.75, "shells_with_the_same_sign_of_a": "6 of 6", "same_strongest_shell": true, "mean_change_in_the_largest_principal_value_percent": 31}}, "host_crystal": {"space_group": "Pc", "primitive_cell_Å": ["0.0000 5.0511 0.0000", "-0.0077 0.0000 5.0781", "5.2654 0.0000 -0.0080"], "supercell_matrix": [[-2, 1, -1], [1, -2, -1], [-1, -2, 1]], "nearest_image_Å": 12.5}, "run_times": ["a rough start in PBEsol or PBEsol+U, an HSE06 relaxation, and the couplings in HSE06 and then in the three other methods, in VASP (144 atoms): 10,676 s on 16 vCPUs (AMD EPYC)."]}